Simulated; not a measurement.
{"reaction": "[AlH2(vinyl)]2 → 2 AlH2(vinyl)", "what": "Splitting the dimer of dihydrido(vinyl)aluminium, in the gas", "ligands": {"vinyl": "vinyl"}, "about": "Each species is calculated as one uncharged molecule in vacuum, in its lowest form found, whatever its form in a real solid, liquid or vapour. Molecules are chosen to fill series, and some have never been made.", "series": ["Splitting the dimer of MH2(vinyl), in the gas", "Splitting the dimer of Al(vinyl)Z2, in the gas", "Splitting the dimer of AlH2Z, in the gas"], "method": {"program": "The DFT code, in Gaussian basis sets, with all electrons and scalar relativity (X2C).", "structures": "Shapes, conformers and spins were searched with the learned potential OrbMol-v2. The lowest few of each spin were then relaxed in PBE0-D3(BJ), which also gave the harmonic vibrations. That used x2c-TZVPPall on C and H, and the energies' basis on other atoms.", "energies": "Single points on those structures, each with a search for lower electronic states, in x2c-TZVPPall (quadruple zeta from K on) with added diffuse functions, and with no counterpoise correction. Open shells are unrestricted, and so is a singlet where that lowers it. Each species has the spin that is lowest in ωB97M-V, which is the main method. ωB97M(2) is a double hybrid.", "CCSD(T)": "On restricted Hartree–Fock orbitals, in x2c-TZVPPall, plus MP2's change on going to x2c-QZVPPall with added diffuse functions. Hf to Hg instead have cc-pwCVTZ-PP and cc-pwCVQZ-PP, with core potentials. The valence is correlated, with any shells just under it, and the rest is frozen. It isn't extrapolated to a complete basis.", "thermal_terms": "An ideal gas at 1 bar, of rigid rotors with PBE0-D3(BJ)'s unscaled harmonic vibrations. The entropy of modes under about 100 cm⁻¹ is damped by Grimme's formula. Only one conformer counts, so entropies and free energies of floppy molecules are rough. All the methods share these terms, and the spin–orbit shift.", "charges_and_bond_orders": "Intrinsic charges and spin populations come from the DFT code's own form of intrinsic atomic orbitals, and bond orders are Wiberg–Mayer indices in similar orbitals.", "spin_orbit_coupling": "Only degenerate radicals' first-order lowering is counted, from their PBE0 orbitals, or for a free atom from the DFT code's built-in PBE atom."}, "check_against_measurements": "This reaction counts as unchecked, as the check had too few cases like it. On 20 measured enthalpies of splitting dimers (halides of Li, Na, K, Al, Ga, In, Sn and Fe, and Al2Me6), ωB97M-V is off by a mean of 5 kJ/mol (3.1%), and passes the marks that were set beforehand.", "check_of_the_search": "Of 139 random reactions that were searched again, with 2.5 times the effort and other random starts, 0 of 263 species and 2 of 32 saddles came out over 4 kJ/mol lower. The largest fall in a barrier was 41 kJ/mol (13%). The reaction enthalpies moved by a mean of 0.1 kJ/mol (0.04%). That leaves out 1 whose repeat hadn't ended.", "products_less_reactants": {"enthalpy_at_298_K_kJ_per_mol": {"ωB97M-V": 128.2, "PBE0-D3(BJ)": 143.2, "r²SCAN-D4": 145.5, "ωB97M(2)": 129.9, "CCSD(T)": 133.6}, "agreement": "The 5 values agree on its sign. They span 17 kJ/mol, or 14% of ωB97M-V's.", "its_parts_kJ_per_mol": {"ωB97M-V electronic energy": 139.3, "spin–orbit shift": 0.0, "PBE0-D3(BJ) zero-point energy": -12.9, "heating to 298 K": 1.7}, "PBE0-D3(BJ)_entropy_at_298_K_J_per_mol_K": 176, "ωB97M-V_Gibbs_energy_at_1_bar_kJ_per_mol": {"298 K": 76, "500 K": 37, "700 K": -2}, "D3(BJ)_dispersion's_part_of_PBE0's_value_kJ_per_mol": 8.8}, "ceilings_on_the_rate": {"method": "A rough ceiling, as no path was searched: the equilibrium constant, times the rate at which the two products would rejoin if every collision of hard spheres 5 Å across did so, and at most kT/h. A barrier to rejoining, a change of spin or the need to line up makes the real rate lower, perhaps by powers of ten. It's the forward rate alone, in the high-pressure limit, so a small molecule at a reactor's pressure can be far slower, and a surface far faster. The rates aren't checked against measurements, and an error of 10 kJ/mol changes one 8-fold at 300 °C. The methods share their entropies, whose error can be tenfold too, and isn't in the spread.", "200 °C": {"log10_of_the_rate_per_s": {"ωB97M-V": 4.9, "PBE0-D3(BJ)": 3.3, "r²SCAN-D4": 3.0, "ωB97M(2)": 4.7, "CCSD(T)": 4.3}, "spread_across_methods_in_powers_of_ten": 1.9, "in_ωB97M-V": {"set_by": "the products' parting", "ΔH_kJ_per_mol": 127, "log10_of_the_prefactor_of_exp(−ΔH/RT)_per_s": 19.0}}, "300 °C": {"log10_of_the_rate_per_s": {"ωB97M-V": 7.5, "PBE0-D3(BJ)": 6.1, "r²SCAN-D4": 5.9, "ωB97M(2)": 7.3, "CCSD(T)": 7.0}, "spread_across_methods_in_powers_of_ten": 1.6, "in_ωB97M-V": {"set_by": "the products' parting", "ΔH_kJ_per_mol": 127, "log10_of_the_prefactor_of_exp(−ΔH/RT)_per_s": 19.0}}, "400 °C": {"log10_of_the_rate_per_s": {"ωB97M-V": 9.2, "PBE0-D3(BJ)": 8.1, "r²SCAN-D4": 7.9, "ωB97M(2)": 9.1, "CCSD(T)": 8.8}, "spread_across_methods_in_powers_of_ten": 1.3, "in_ωB97M-V": {"set_by": "the products' parting", "ΔH_kJ_per_mol": 125, "log10_of_the_prefactor_of_exp(−ΔH/RT)_per_s": 19.0}}}, "species": [{"species": "[AlH2(vinyl)]2", "name": "dihydrido(vinyl)aluminium dimer", "formula": "C4H10Al2", "spin": "singlet", "starts_relaxed": {"by the learned potential": 64, "by DFT, until clearly higher": 7}, "in_PBE0-D3(BJ)": {"bonds_to_the_centre": [{"ligand": "H", "count": 2, "distances_Å": {"Al–H": 1.579}, "bond_order": 0.93, "relaxed_force_constant_N_per_m": 215, "ligand's_intrinsic_charge_e": -0.21}, {"ligand": "H", "count": 2, "binds": "bridging", "distances_Å": {"Al–H": [1.742, 1.742]}, "sum_of_those_bonds'_orders": 0.88, "ligand's_intrinsic_charge_e": -0.22}, {"ligand": "vinyl", "count": 2, "distances_Å": {"Al–C": 1.935}, "bond_order": 0.87, "relaxed_force_constant_N_per_m": 250, "ligand's_intrinsic_charge_e": -0.33}], "angles_degrees": {"C–Al–H": [111, 125], "H–Al–H": [83, 109]}, "distance_between_the_centres_Å": 2.605, "bond_order_between_the_centres": 0.32, "centre's_charge_e": {"intrinsic": 0.76, "Bader": 2.28}, "dipole_moment_D": 0.02, "highest_filled_level_eV": -7.94, "orbital_gap_eV": 6.76, "zero_point_energy_kJ_per_mol": 300.7, "entropy_at_298_K_J_per_mol_K": 399, "strongest_harmonic_infrared_bands_[cm⁻¹,km/mol]": [[520, 369], [814, 369], [1284, 264], [1465, 1352], [1942, 254]], "atoms_Å": "Al 0.000 0.000 0.000; H -1.571 0.066 -0.137; H 0.459 0.514 1.599; C 0.814 1.197 -2.458; C 1.254 0.638 -1.329; H -0.247 1.312 -2.669; H 1.484 1.570 -3.229; H 2.333 0.565 -1.203; Al 0.896 -1.060 2.204; H 2.464 -1.138 2.367; H 0.458 -1.572 0.597; C 0.012 -2.231 4.657; C -0.391 -1.684 3.509; H -0.682 -2.593 5.412; H 1.065 -2.346 4.903; H -1.466 -1.610 3.351"}}, {"species": "AlH2(vinyl)", "name": "dihydrido(vinyl)aluminium", "formula": "C2H5Al", "spin": "singlet", "starts_relaxed": {"by the learned potential": 32, "by DFT, until clearly higher": 3}, "in_PBE0-D3(BJ)": {"bonds_to_the_centre": [{"ligand": "H", "count": 2, "distances_Å": {"Al–H": 1.586}, "bond_order": 0.92, "relaxed_force_constant_N_per_m": 210, "ligand's_intrinsic_charge_e": -0.23}, {"ligand": "vinyl", "count": 1, "distances_Å": {"Al–C": 1.937}, "bond_order": 0.86, "relaxed_force_constant_N_per_m": 251, "ligand's_intrinsic_charge_e": -0.34}], "angles_degrees": {"C–Al–H": [117, 122], "H–Al–H": [121]}, "centre's_charge_e": {"intrinsic": 0.81, "Bader": 2.25}, "dipole_moment_D": 0.86, "highest_filled_level_eV": -8.1, "orbital_gap_eV": 6.42, "zero_point_energy_kJ_per_mol": 143.9, "entropy_at_298_K_J_per_mol_K": 288, "strongest_harmonic_infrared_bands_[cm⁻¹,km/mol]": [[519, 76], [623, 245], [781, 288], [1023, 36], [1914, 395]], "atoms_Å": "Al 0.000 0.000 0.000; H -1.376 -0.580 0.535; H 0.072 0.838 -1.346; C 2.799 0.234 0.448; C 1.668 -0.273 0.946; H 2.811 0.800 -0.482; H 3.767 0.114 0.931; H 1.748 -0.827 1.880"}}], "notes_on_the_results": {"remarks": ["The dimer is bridged by 2 H."]}, "run_times": ["search over shapes, conformers and spins, with the learned potential OrbMol-v2, 2 runs (8 to 16 atoms): 67 to 260 s each on 4 vCPUs (AMD EPYC, Intel Xeon).", "PBE0-D3(BJ) relaxations and vibrations, in the DFT code (16 atoms): 253 s on 8 vCPUs (AMD EPYC).", "single points in four functionals, with PBE0's charges and bond orders, in the DFT code (16 atoms): 77 s on 8 vCPUs (AMD EPYC).", "PBE0-D3(BJ) relaxations and vibrations, in the DFT code (8 atoms): 93 s on 4 vCPUs (AMD EPYC).", "single points in four functionals, with PBE0's charges and bond orders, in the DFT code (8 atoms): 46 s on 4 vCPUs (AMD EPYC).", "CCSD(T) in a triple-zeta basis, and MP2 in a quadruple-zeta one, in the DFT code (16 atoms): 76 s on 16 vCPUs (AMD EPYC).", "CCSD(T) in a triple-zeta basis, and MP2 in a quadruple-zeta one, in the DFT code (8 atoms): 12 s on 8 vCPUs (AMD EPYC)."]}